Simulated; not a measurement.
{"formula": "Sr3Ca2P3", "space_group": "P6_3/mcm", "property": "effective masses", "method": {"name": "r²SCAN+rVV10 without spin–orbit coupling or phonons, as the bare bands' conductivity masses, averaged over each edge's carriers at 300 K", "program": "The DFT code and BoltzTraP2 26.3.1", "known_error": "Our tests don't cover masses that fail their checks, or that are from a gap under 0.1 eV."}, "notes": ["Carrier masses, by BoltzTraP2 on the DFT code's bands in r²SCAN+rVV10 without spin–orbit coupling, whose gap is 0.09 eV. They are averaged over the carriers in all of a band edge's valleys at 300 K, with one relaxation time. The figures in these notes are only a guide, and aren't given as values.", "The remaining notes are on the crystal's structure and ground state.", "r²SCAN+rVV10 can choose the wrong magnetic order, or give one to a crystal that really has none."], "caution": "Some of these results are doubtful; see the notes after them.", "values": {"electron_mass_mₑ": null, "hole_mass_mₑ": null}, "structure": {"cell": {"a": 8.629, "c": 6.759}, "sites": [["Sr", "6g", 0.2573, 0, 0.25], ["Ca", "4d", "1/3", "2/3", 0], ["P", "6g", 0.607, 0, 0.25]], "relaxed_in": "r²SCAN+rVV10", "starting_structure": "a calculated one from the Alexandria database"}, "ground_state": {"method": "r²SCAN+rVV10", "program": "dft", "energy_above_hull_meV_per_atom": 34, "magnetic_order": "ferromagnetic", "kind_of_order_is_decided_in_this_method": false}, "notes_on_the_results": {"notes": ["Electrons, whose edge lies at Γ: 0.82 mₑ in the ab plane and 0.15 along c, with a harmonic mean of 0.32. Their density-of-states mass, that of one band with both spins which would hold as many carriers as all their valleys do, is 0.26 mₑ. At the edge's own wavevector, the next band of its spin lies 0.45 eV higher. Among the states within 0.1 eV of the edge, that vertical distance falls to about 0.39 eV. The other spin's edge lies about 0.45 eV higher.", "Holes, whose edge lies at K: 1.26 mₑ in the ab plane and 1.15 along c, with a harmonic mean of 1.22. Their density-of-states mass, that of one band with both spins which would hold as many carriers as all their valleys do, is 1.17 mₑ. At the edge's own wavevector, the next band of its spin lies 0.56 eV lower. Among the states within 0.1 eV of the edge, that vertical distance falls to about 0.45 eV. The other spin's edge lies about 0.40 eV lower.", "With a gap under 0.1 eV the masses are unsure, since a slight error in the levels could close it, or change a light mass greatly.", "The remaining notes are on the crystal's structure and ground state.", "The magnetic order is undecided, since a rougher run with opposed spins, which are slight within the atomic spheres, ended near or below parallel spins and wasn't followed up.", "In r²SCAN+rVV10, a gap as narrow as this crystal's is often half the real one, or less."]}, "run_times": {"this_property": ["r²SCAN+rVV10 single point with band energies, 6 runs (16 atoms, 150 k-points, spin-polarised): from 14 s (bands at 20 k-points) to 43 s (bands at 320 k-points) on 16 vCPUs (AMD EPYC), summing to 2.9 min.", "BoltzTraP2, band interpolation and Boltzmann transport (16 atoms, 6 bands, 262 irreducible k-points): 9 s on 4 vCPUs (AMD EPYC).", "Together these used 46 vCPU-minutes."]}}